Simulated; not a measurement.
{"material": "ScRh on 6H-SiC(000-1)", "family": "contacts to silicon carbide", "design": {"semiconductor": "6H-SiC", "face": "(000-1)", "contact": "ScRh"}, "name": "ScRh on 6H-SiC(000-1)", "semiconductor": "6H-SiC", "semiconductor_face": "(000-1)", "contact": "ScRh", "contact_structure": "relaxed from COD 2310892", "contact_space_group": "Pm-3m", "spin": "none, so any magnetic order is left out", "terminating_element": null, "segregated_element": null, "method": "Periodic cells of alternating semiconductor and contact, each with two interfaces and its own orientation of the contact, which takes the strain. The learned potential PET-MAD chose each cell's endings and arrangement. Our DFT code then relaxed all but the semiconductor's middle in r²SCAN (PAW, 480 eV). A barrier joins r²SCAN's Fermi level to the bulk's HSE06 band edges through the electrostatic potential in that middle, with spin–orbit coupling in the valence edge. It is the named face's, and the interface energy is the mean of that face's and the opposite one's. The interface energy is against the bulk semiconductor and the strained contact, whose strain energy is the learned potential's, at the chemical potentials given, which are in the middle of any range that is left free, and against the pure element for any added atoms. That with no reservoir has each cell at the potentials that favour it least, of those that the two crystals allow. A relaxation has settled once its forces are under 0.12 eV/Å and the next step promises under 0.03 eV, or once they are under 0.35 eV/Å and two steps have gained under 0.03 eV.", "check_against_measurements": {"summary": "This method failed its comparison with measurements on such contacts. Against 8 published barriers of cleanly laid or reacted contacts on bare 6H-SiC, it was 0.39 eV off (root mean square), and 0.18 eV too high on average. Seven more, on oxygen-covered 3C-SiC, were 0.71 eV too low. Over all 15, the difference between two contacts was 0.51 eV off, which is worse than the 0.41 eV of predicting none, and had the right sign in only 12 of 23 pairs that differ by 0.2 eV or more. Most compounds, and interface energies, are unchecked. The calculated gaps are 0.11 to 0.14 eV under the measured ones in Hara's thesis (Kyoto University). So these values are this method's, and aren't known to be a real contact's.", "properties": {}}, "notes": ["on this polar face the barrier is rough, as the potential's slope in the semiconductor's middle is followed in a straight line to the face", "every interface is clean and at 0 K; the search lets the outer 3 to 4 Å of each crystal mix, which for a reactive metal can take up most or all of the contact, as that may be only 11 Å thick", "the search is short and can miss the lowest arrangement, and the barriers have no image lowering or band bending", "the k-mesh is shifted to leave out the zone's centre, so states at a band's very edge aren't sampled; a negative barrier means that the Fermi level lies in the band, and its size is rough", "VASP supplied the band edges' small steps from the k-mesh to the true extrema, and the spin–orbit shift", "the search could add or remove outer atoms, so the element that meets the contact needn't be the one that usually ends this face"], "electron_barrier_eV": 1.47, "hole_barrier_eV": 1.43, "hse06_band_gap_eV": 2.91, "interface_energy_J_per_m2": 1.69, "interface_energy_with_no_reservoir_J_per_m2": 2.17, "values_are": "means over the cells", "cells_without_a_result": 0, "barrier_standard_error_eV": 0.21, "barrier_standard_error_is": "from these cells' scatter", "chemical_potentials_against_the_elements_eV": {"Si": -0.36, "C": -0.36, "Sc": -1.09, "Rh": -1.09}, "cells": [{"contact_face": "(110)", "contact_strains_percent": [4.8, -6.1], "area_angstrom2": 57.4, "formula": "C63Rh21Sc25Si65", "electron_barrier_eV": 1.14, "hole_barrier_eV": 1.77, "interface_energy_J_per_m2": 1.54, "rough_electron_barrier_at_the_opposite_face_eV": 1.05, "k_mesh": [6, 4, 1], "largest_force_eV_per_angstrom": 0.081, "relaxation_settled": true, "thickest_mixed_layer_angstrom": 1.3, "contact_atoms": 46, "contact_atoms_over_3.6_angstrom_from_the_semiconductors": 24, "structure_from_the_learned_potential": {"lattice_angstrom": [[4.615, 2.664, 0.0], [-7.692, 7.993, 0.0], [0.829, 1.259, 36.724]], "species": ["Sc", "Sc", "Sc", "Rh", "Rh", "Sc", "Rh", "Rh", "Rh", "Sc", "Sc", "Rh", "Sc", "Rh", "Si", "Sc", "Si", "Si", "Si", "Si", "Si", "Si", "Si", "C", "C", "C", "C", "C", "C", "C", "Si", "Si", "Si", "Si", "Si", "Si", "Si", "C", "C", "C", "C", "C", "C", "C", "Si", "Si", "Si", "Si", "Si", "Si", "Si", "C", "C", "C", "C", "C", "C", "C", "Si", "Si", "Si", "Si", "Si", "Si", "Si", "C", "C", "C", "C", "C", "C", "C", "Si", "Si", "Si", "Si", "Si", "Si", "Si", "C", "C", "C", "C", "C", "C", "C", "Si", "Si", "Si", "Si", "Si", "Si", "Si", "C", "C", "C", "C", "C", "C", "C", "Si", "Si", "Si", "Si", "Si", "Si", "Si", "C", "C", "C", "C", "C", "C", "C", "Si", "Si", "Si", "Si", "Si", "Si", "Si", "C", "C", "C", "C", "C", "C", "C", "Si", "Si", "Si", "Si", "Si", "Si", "Si", "C", "C", "C", "C", "C", "C", "C", "Sc", "Sc", "Sc", "Sc", "Sc", "Rh", "Rh", "Si", "Rh", "Rh", "Sc", "Sc", "Rh", "Sc", "Sc", "Rh", "Sc", "Sc", "Sc", "Sc", "Rh", "Rh", "Rh", "Rh", "Sc", "Sc", "Sc", "Sc", "Rh", "Rh", "Rh", "Rh"], "cartesian_positions_angstrom": [[-3.074, 3.572, -15.178], [-0.065, 2.205, -15.087], [-1.522, 7.608, -15.092], [-0.764, 4.901, -15.124], [-3.777, 6.227, -15.097], [-4.582, 8.961, -14.964], [-6.876, 7.607, -14.936], [2.163, 3.603, -14.874], [0.136, 6.798, -12.937], [-2.178, 5.618, -12.814], [-5.075, 6.757, -12.756], [-2.862, 8.265, -12.733], [3.764, 3.076, -12.682], [1.785, 1.336, -12.554], [-2.377, 2.789, -12.641], [0.213, 3.698, -12.507], [0.022, 7.086, -10.554], [-3.09, 7.182, -10.473], [0.122, 1.75, -10.395], [-4.71, 9.672, -10.376], [-1.543, 4.418, -10.378], [1.661, 4.512, -10.363], [-6.286, 7.128, -10.332], [-4.657, 6.233, -9.883], [0.07, 3.573, -9.861], [-1.552, 6.233, -9.846], [3.143, 3.525, -9.814], [-3.074, 3.582, -9.72], [-3.146, 8.875, -9.682], [-6.176, 8.85, -9.596], [-1.545, 6.226, -7.922], [-4.628, 6.223, -7.925], [0.023, 3.564, -7.904], [3.104, 3.544, -7.88], [-3.08, 3.567, -7.862], [-3.096, 8.876, -7.818], [-6.156, 8.872, -7.766], [-1.52, 2.669, -7.285], [-1.533, 7.992, -7.271], [-3.083, 5.348, -7.28], [-0.009, 5.332, -7.278], [1.55, 2.684, -7.25], [-4.617, 7.971, -7.215], [-3.087, 10.65, -7.201], [-4.612, 7.98, -5.331], [-3.078, 5.337, -5.368], [-1.53, 7.99, -5.36], [-1.531, 2.668, -5.366], [-0.004, 5.33, -5.366], [-0.007, -0.001, -5.322], [1.541, 2.678, -5.345], [1.54, 0.893, -4.719], [-4.614, 6.208, -4.716], [-3.071, 8.875, -4.717], [-3.075, 3.555, -4.74], [-1.538, 6.216, -4.73], [3.075, 3.562, -4.716], [-0.001, 3.558, -4.726], [1.538, 0.888, -2.831], [-4.615, 6.217, -2.831], [-3.077, 8.882, -2.831], [-3.077, 3.553, -2.831], [-1.538, 6.217, -2.831], [3.077, 3.553, -2.831], [0.0, 3.553, -2.831], [0.0, 1.776, -2.204], [-6.153, 7.105, -2.204], [-4.615, 9.77, -2.204], [0.0, 7.105, -2.204], [-3.077, 7.105, -2.204], [1.538, 4.441, -2.204], [-1.538, 4.441, -2.204], [0.0, 1.776, -0.317], [-6.153, 7.105, -0.317], [-4.615, 9.77, -0.317], [0.0, 7.105, -0.317], [-3.077, 7.105, -0.317], [1.538, 4.441, -0.317], [-1.538, 4.441, -0.317], [-4.615, 7.993, 0.307], [-3.077, 5.329, 0.307], [-1.538, 7.993, 0.307], [-1.538, 2.664, 0.307], [0.0, 5.329, 0.307], [0.0, 0.0, 0.307], [1.538, 2.664, 0.307], [-4.615, 7.993, 2.2], [-3.077, 5.329, 2.2], [-1.538, 7.993, 2.2], [-1.538, 2.664, 2.2], [0.0, 5.329, 2.2], [0.0, 0.0, 2.2], [1.538, 2.664, 2.2], [0.0, 1.776, 2.831], [-6.153, 7.105, 2.831], [-4.615, 9.77, 2.831], [0.0, 7.105, 2.831], [-3.077, 7.105, 2.831], [1.538, 4.441, 2.831], [-1.538, 4.441, 2.831], [-0.003, 1.772, 4.721], [-6.157, 7.104, 4.72], [-4.618, 9.766, 4.722], [0.005, 7.106, 4.714], [-3.077, 7.107, 4.717], [1.538, 4.435, 4.718], [-1.535, 4.438, 4.717], [1.534, 0.886, 5.353], [-4.617, 6.217, 5.343], [-3.079, 8.88, 5.356], [-3.072, 3.547, 5.342], [-1.533, 6.22, 5.336], [3.074, 3.548, 5.354], [-0.0, 3.547, 5.354], [-1.527, 6.226, 7.211], [-3.062, 3.542, 7.222], [-4.618, 6.22, 7.224], [3.072, 3.548, 7.243], [-0.004, 3.541, 7.241], [1.532, 0.884, 7.241], [-3.086, 8.879, 7.245], [-3.06, 5.33, 7.799], [0.002, 5.331, 7.84], [-4.625, 7.986, 7.862], [-1.538, 7.991, 7.863], [4.605, 2.662, 7.874], [1.536, 2.661, 7.879], [-1.538, 2.652, 7.877], [-3.046, 5.342, 9.66], [0.04, 5.297, 9.718], [-4.661, 8.0, 9.767], [-1.537, 8.059, 9.761], [-0.001, -0.001, 9.77], [1.524, 2.629, 9.779], [-1.538, 2.62, 9.792], [-4.557, 6.194, 10.363], [-3.062, 3.578, 10.364], [-3.111, 8.872, 10.409], [-0.017, 3.559, 10.416], [1.517, 0.873, 10.438], [-1.529, 6.222, 10.423], [3.053, 3.527, 10.496], [0.049, 7.022, 11.877], [-3.174, 7.184, 11.984], [-1.637, 4.406, 12.056], [-3.742, 10.089, 12.36], [1.173, 3.415, 12.418], [-1.169, 2.002, 12.626], [-6.024, 8.719, 12.705], [-5.707, 6.381, 13.113], [-3.506, 5.439, 14.15], [-0.582, 4.184, 14.639], [1.714, 5.498, 14.685], [-1.354, 6.86, 14.754], [2.413, 2.806, 14.839], [0.104, 1.517, 14.858], [-4.522, 8.142, 14.893], [-2.381, 9.582, 14.959], [-5.297, 6.194, 17.101], [-2.256, 4.864, 16.974], [-3.834, 10.205, 17.176], [0.828, 3.527, 17.062], [-2.969, 7.534, 17.09], [0.08, 6.171, 17.012], [-6.102, 8.837, 17.166], [-1.495, 2.212, 17.088], [-1.448, 6.844, 19.328], [1.594, 5.508, 19.346], [-4.532, 8.212, 19.42], [0.042, 1.5, 19.418], [-3.758, 5.521, 19.298], [-0.709, 4.16, 19.33], [-2.214, 9.526, 19.395], [2.323, 2.871, 19.451]]}, "structure_relaxed_in_r2scan": {"lattice_angstrom": [[4.615, 2.664, 0.0], [-7.692, 7.993, 0.0], [0.907, 1.364, 36.769]], "species": ["Sc", "Sc", "Sc", "Rh", "Rh", "Sc", "Rh", "Rh", "Rh", "Sc", "Sc", "Rh", "Sc", "Rh", "Si", "Sc", "Si", "Si", "Si", "Si", "Si", "Si", "Si", "C", "C", "C", "C", "C", "C", "C", "Si", "Si", "Si", "Si", "Si", "Si", "Si", "C", "C", "C", "C", "C", "C", "C", "Si", "Si", "Si", "Si", "Si", "Si", "Si", "C", "C", "C", "C", "C", "C", "C", "Si", "Si", "Si", "Si", "Si", "Si", "Si", "C", "C", "C", "C", "C", "C", "C", "Si", "Si", "Si", "Si", "Si", "Si", "Si", "C", "C", "C", "C", "C", "C", "C", "Si", "Si", "Si", "Si", "Si", "Si", "Si", "C", "C", "C", "C", "C", "C", "C", "Si", "Si", "Si", "Si", "Si", "Si", "Si", "C", "C", "C", "C", "C", "C", "C", "Si", "Si", "Si", "Si", "Si", "Si", "Si", "C", "C", "C", "C", "C", "C", "C", "Si", "Si", "Si", "Si", "Si", "Si", "Si", "C", "C", "C", "C", "C", "C", "C", "Sc", "Sc", "Sc", "Sc", "Sc", "Rh", "Rh", "Si", "Rh", "Rh", "Sc", "Sc", "Rh", "Sc", "Sc", "Rh", "Sc", "Sc", "Sc", "Sc", "Rh", "Rh", "Rh", "Rh", "Sc", "Sc", "Sc", "Sc", "Rh", "Rh", "Rh", "Rh"], "cartesian_positions_angstrom": [[-3.185, 3.477, -15.207], [-0.173, 2.143, -15.069], [-1.581, 7.494, -15.107], [-0.858, 4.793, -15.159], [-3.864, 6.151, -15.146], [-4.669, 8.861, -14.958], [-6.936, 7.491, -14.957], [2.074, 3.517, -14.823], [0.038, 6.612, -12.939], [-2.285, 5.442, -12.854], [-5.136, 6.604, -12.716], [-2.917, 8.101, -12.8], [3.856, 2.885, -12.699], [1.808, 1.174, -12.489], [-2.338, 2.573, -12.775], [0.162, 3.647, -12.46], [0.024, 7.097, -10.549], [-3.063, 7.207, -10.486], [0.123, 1.741, -10.393], [-4.708, 9.688, -10.339], [-1.52, 4.478, -10.4], [1.684, 4.533, -10.393], [-6.254, 7.197, -10.344], [-4.634, 6.256, -9.886], [0.08, 3.586, -9.883], [-1.534, 6.266, -9.802], [3.143, 3.543, -9.795], [-3.048, 3.601, -9.746], [-3.12, 8.916, -9.693], [-6.166, 8.882, -9.552], [-1.539, 6.246, -7.91], [-4.62, 6.239, -7.932], [0.033, 3.577, -7.916], [3.112, 3.559, -7.872], [-3.068, 3.584, -7.882], [-3.084, 8.897, -7.828], [-6.15, 8.891, -7.743], [-1.512, 2.686, -7.285], [-1.527, 8.012, -7.26], [-3.078, 5.359, -7.275], [0.004, 5.346, -7.281], [1.555, 2.703, -7.234], [-4.605, 7.988, -7.21], [-3.081, 10.666, -7.187], [-4.605, 7.988, -5.331], [-3.076, 5.345, -5.37], [-1.527, 8.002, -5.359], [-1.527, 2.678, -5.367], [0.002, 5.338, -5.371], [-0.005, 0.006, -5.318], [1.542, 2.69, -5.341], [1.545, 0.901, -4.717], [-4.61, 6.218, -4.713], [-3.068, 8.884, -4.71], [-3.072, 3.562, -4.739], [-1.535, 6.224, -4.731], [3.078, 3.57, -4.712], [0.0, 3.566, -4.723], [1.538, 0.888, -2.831], [-4.615, 6.217, -2.831], [-3.077, 8.882, -2.831], [-3.077, 3.553, -2.831], [-1.538, 6.217, -2.831], [3.077, 3.553, -2.831], [0.0, 3.553, -2.831], [0.0, 1.776, -2.204], [-6.153, 7.105, -2.204], [-4.615, 9.77, -2.204], [0.0, 7.105, -2.204], [-3.077, 7.105, -2.204], [1.538, 4.441, -2.204], [-1.538, 4.441, -2.204], [0.0, 1.776, -0.317], [-6.153, 7.105, -0.317], [-4.615, 9.77, -0.317], [0.0, 7.105, -0.317], [-3.077, 7.105, -0.317], [1.538, 4.441, -0.317], [-1.538, 4.441, -0.317], [-4.615, 7.993, 0.307], [-3.077, 5.329, 0.307], [-1.538, 7.993, 0.307], [-1.538, 2.664, 0.307], [0.0, 5.329, 0.307], [0.0, 0.0, 0.307], [1.538, 2.664, 0.307], [-4.615, 7.993, 2.2], [-3.077, 5.329, 2.2], [-1.538, 7.993, 2.2], [-1.538, 2.664, 2.2], [0.0, 5.329, 2.2], [0.0, 0.0, 2.2], [1.538, 2.664, 2.2], [0.0, 1.776, 2.831], [-6.153, 7.105, 2.831], [-4.615, 9.77, 2.831], [0.0, 7.105, 2.831], [-3.077, 7.105, 2.831], [1.538, 4.441, 2.831], [-1.538, 4.441, 2.831], [-0.003, 1.774, 4.721], [-6.157, 7.106, 4.719], [-4.618, 9.768, 4.722], [0.005, 7.107, 4.712], [-3.078, 7.108, 4.716], [1.539, 4.436, 4.718], [-1.535, 4.44, 4.716], [1.533, 0.888, 5.354], [-4.618, 6.218, 5.34], [-3.079, 8.882, 5.354], [-3.072, 3.548, 5.338], [-1.533, 6.223, 5.331], [3.075, 3.549, 5.352], [-0.0, 3.55, 5.35], [-1.529, 6.228, 7.208], [-3.063, 3.545, 7.22], [-4.618, 6.223, 7.224], [3.073, 3.55, 7.243], [-0.003, 3.545, 7.241], [1.532, 0.885, 7.246], [-3.087, 8.88, 7.247], [-3.06, 5.333, 7.796], [-0.0, 5.337, 7.834], [-4.624, 7.986, 7.863], [-1.538, 7.993, 7.862], [4.604, 2.663, 7.875], [1.537, 2.666, 7.875], [-1.538, 2.654, 7.875], [-3.057, 5.337, 9.656], [0.027, 5.302, 9.712], [-4.662, 8.004, 9.772], [-1.54, 8.045, 9.762], [0.002, 0.004, 9.779], [1.526, 2.629, 9.78], [-1.54, 2.619, 9.792], [-4.56, 6.184, 10.361], [-3.076, 3.586, 10.348], [-3.105, 8.867, 10.416], [-0.019, 3.572, 10.402], [1.522, 0.877, 10.427], [-1.539, 6.209, 10.422], [3.056, 3.533, 10.508], [0.034, 6.997, 11.889], [-3.183, 7.171, 12.002], [-1.657, 4.344, 12.076], [-3.701, 10.087, 12.381], [1.177, 3.405, 12.411], [-1.164, 1.971, 12.63], [-6.017, 8.701, 12.705], [-5.688, 6.351, 13.152], [-3.43, 5.396, 14.121], [-0.591, 4.166, 14.674], [1.702, 5.483, 14.711], [-1.377, 6.874, 14.782], [2.43, 2.824, 14.856], [0.124, 1.526, 14.874], [-4.546, 8.13, 14.924], [-2.395, 9.572, 14.986], [-5.322, 6.197, 17.116], [-2.267, 4.872, 16.98], [-3.841, 10.227, 17.208], [0.822, 3.537, 17.091], [-3.012, 7.55, 17.135], [0.083, 6.169, 17.027], [-6.113, 8.866, 17.202], [-1.484, 2.212, 17.116], [-1.453, 6.85, 19.339], [1.593, 5.508, 19.367], [-4.542, 8.221, 19.449], [0.048, 1.527, 19.469], [-3.767, 5.521, 19.317], [-0.717, 4.171, 19.358], [-2.228, 9.548, 19.43], [2.339, 2.886, 19.506]]}}, {"contact_face": "(110)", "contact_strains_percent": [6.8, -5.1], "area_angstrom2": 73.8, "formula": "C72Rh29Sc30Si81", "electron_barrier_eV": 1.08, "hole_barrier_eV": 1.83, "interface_energy_J_per_m2": 1.56, "rough_electron_barrier_at_the_opposite_face_eV": 0.97, "k_mesh": [4, 4, 1], "largest_force_eV_per_angstrom": 0.067, "relaxation_settled": true, "thickest_mixed_layer_angstrom": 0.5, "contact_atoms": 59, "contact_atoms_over_3.6_angstrom_from_the_semiconductors": 36, "structure_from_the_learned_potential": {"lattice_angstrom": [[6.153, 5.329, 0.0], [-4.615, 7.993, 0.0], [1.543, 3.508, 35.601]], "species": ["Sc", "Sc", "Rh", "Sc", "Rh", "Sc", "Rh", "Rh", "Sc", "Rh", "Si", "Rh", "Sc", "Sc", "Sc", "Sc", "Sc", "Rh", "Rh", "Rh", "Si", "Si", "Si", "Si", "Si", "Si", "Si", "Si", "Si", "C", "C", "C", "C", "C", "C", "C", "C", "C", "Si", "Si", "Si", "Si", "Si", "Si", "Si", "Si", "Si", "C", "C", "C", "C", "C", "C", "C", "C", "C", "Si", "Si", "Si", "Si", "Si", "Si", "Si", "Si", "Si", "C", "C", "C", "C", "C", "C", "C", "C", "C", "Si", "Si", "Si", "Si", "Si", "Si", "Si", "Si", "Si", "C", "C", "C", "C", "C", "C", "C", "C", "C", "Si", "Si", "Si", "Si", "Si", "Si", "Si", "Si", "Si", "C", "C", "C", "C", "C", "C", "C", "C", "C", "Si", "Si", "Si", "Si", "Si", "Si", "Si", "Si", "Si", "C", "C", "C", "C", "C", "C", "C", "C", "C", "Si", "Si", "Si", "Si", "Si", "Si", "Si", "Si", "Si", "C", "C", "C", "C", "C", "C", "C", "C", "C", "Si", "Si", "Si", "Si", "Si", "Si", "Si", "Si", "Si", "C", "C", "C", "C", "C", "C", "C", "C", "C", "Si", "Si", "Si", "Si", "Si", "Si", "Si", "Si", "Sc", "Rh", "Rh", "Rh", "Rh", "Rh", "Sc", "Sc", "Sc", "Sc", "Sc", "Sc", "Sc", "Rh", "Sc", "Rh", "Rh", "Rh", "Rh", "Sc", "Rh", "Rh", "Rh", "Rh", "Rh", "Sc", "Sc", "Sc", "Sc", "Sc", "Rh", "Rh", "Rh", "Rh", "Rh", "Sc", "Sc", "Sc", "Sc", "Sc"], "cartesian_positions_angstrom": [[4.926, 4.565, -15.012], [-2.15, 7.854, -15.002], [-0.978, 10.223, -14.896], [1.579, 4.019, -14.885], [-0.24, 5.976, -14.865], [1.183, 8.442, -14.847], [3.035, 6.458, -14.854], [0.216, 1.552, -14.835], [-1.686, 3.535, -14.771], [2.507, 10.87, -14.749], [-3.943, 7.424, -12.978], [-0.495, 8.216, -12.699], [1.814, 1.772, -12.669], [0.589, 10.645, -12.656], [-1.79, 5.884, -12.621], [1.412, 6.265, -12.601], [4.635, 6.439, -12.579], [2.933, 4.174, -12.57], [-0.219, 3.674, -12.515], [2.731, 8.687, -12.524], [-3.19, 7.138, -10.49], [-0.091, 7.183, -10.449], [4.494, 4.426, -10.442], [1.579, 4.377, -10.43], [3.025, 7.213, -10.427], [0.026, 1.888, -10.412], [-1.479, 4.339, -10.382], [1.657, 9.662, -10.356], [-1.391, 9.77, -10.347], [-1.615, 6.205, -9.89], [4.608, 6.25, -9.895], [1.492, 6.225, -9.878], [-3.044, 8.912, -9.865], [1.474, 11.525, -9.864], [0.075, 8.87, -9.665], [0.051, 3.573, -9.651], [3.076, 3.533, -9.65], [3.15, 8.874, -9.621], [-1.568, 6.216, -7.926], [1.522, 6.224, -7.922], [4.61, 6.232, -7.922], [1.518, 11.536, -7.913], [-3.067, 8.894, -7.907], [0.022, 8.878, -7.813], [0.017, 3.559, -7.806], [3.078, 3.546, -7.807], [3.096, 8.876, -7.784], [6.15, 5.331, -7.318], [3.07, 5.349, -7.281], [-1.547, 7.987, -7.28], [-0.014, 5.353, -7.27], [3.064, 10.674, -7.258], [1.55, 7.976, -7.228], [-1.518, 2.651, -7.225], [0.01, 10.659, -7.223], [1.543, 2.651, -7.219], [3.075, 10.669, -5.352], [-1.546, 7.99, -5.361], [0.008, 10.661, -5.337], [4.623, 7.984, -5.336], [-0.003, 5.34, -5.357], [1.541, 7.984, -5.338], [-0.001, -0.0, -5.376], [1.542, 2.658, -5.334], [3.076, 5.34, -5.362], [1.541, 11.553, -4.724], [-3.082, 8.875, -4.727], [3.079, 3.559, -4.724], [3.08, 8.885, -4.725], [-1.539, 6.22, -4.725], [-0.003, 8.877, -4.725], [4.619, 6.21, -4.726], [0.003, 3.558, -4.723], [1.538, 6.212, -4.72], [1.538, 11.546, -2.831], [-3.077, 8.882, -2.831], [3.077, 3.553, -2.831], [3.077, 8.882, -2.831], [-1.538, 6.217, -2.831], [0.0, 8.882, -2.831], [4.615, 6.217, -2.831], [0.0, 3.553, -2.831], [1.538, 6.217, -2.831], [4.615, 4.441, -2.204], [0.0, 1.776, -2.204], [1.538, 4.441, -2.204], [1.538, 9.77, -2.204], [-3.077, 7.105, -2.204], [-1.538, 9.77, -2.204], [3.077, 7.105, -2.204], [-1.538, 4.441, -2.204], [0.0, 7.105, -2.204], [4.615, 4.441, -0.317], [0.0, 1.776, -0.317], [1.538, 4.441, -0.317], [1.538, 9.77, -0.317], [-3.077, 7.105, -0.317], [-1.538, 9.77, -0.317], [3.077, 7.105, -0.317], [-1.538, 4.441, -0.317], [0.0, 7.105, -0.317], [3.077, 10.658, 0.307], [-1.538, 7.993, 0.307], [0.0, 10.658, 0.307], [4.615, 7.993, 0.307], [0.0, 5.329, 0.307], [1.538, 7.993, 0.307], [0.0, 0.0, 0.307], [1.538, 2.664, 0.307], [3.077, 5.329, 0.307], [3.077, 10.658, 2.2], [-1.538, 7.993, 2.2], [0.0, 10.658, 2.2], [4.615, 7.993, 2.2], [0.0, 5.329, 2.2], [1.538, 7.993, 2.2], [0.0, 0.0, 2.2], [1.538, 2.664, 2.2], [3.077, 5.329, 2.2], [4.615, 4.441, 2.831], [0.0, 1.776, 2.831], [1.538, 4.441, 2.831], [1.538, 9.77, 2.831], [-3.077, 7.105, 2.831], [-1.538, 9.77, 2.831], [3.077, 7.105, 2.831], [-1.538, 4.441, 2.831], [0.0, 7.105, 2.831], [4.621, 4.433, 4.718], [0.0, 1.776, 4.703], [1.545, 4.436, 4.712], [1.53, 9.767, 4.73], [-3.08, 7.093, 4.719], [-1.532, 9.775, 4.717], [3.073, 7.103, 4.705], [-1.538, 4.437, 4.718], [-0.007, 7.112, 4.723], [1.541, 11.539, 5.376], [-3.075, 8.879, 5.312], [3.083, 3.559, 5.358], [3.077, 8.874, 5.353], [-1.538, 6.207, 5.364], [-0.012, 8.882, 5.379], [4.613, 6.218, 5.323], [0.004, 3.549, 5.346], [1.534, 6.214, 5.328], [-3.08, 8.875, 7.172], [4.613, 6.217, 7.189], [1.536, 6.214, 7.197], [3.07, 8.865, 7.235], [0.022, 3.548, 7.227], [-1.532, 6.193, 7.255], [3.12, 3.55, 7.259], [1.508, 11.523, 7.29], [-0.027, 8.922, 7.299], [-0.011, 0.021, 7.808], [1.566, 2.651, 7.818], [1.519, 7.986, 7.83], [-1.524, 2.655, 7.84], [3.082, 5.356, 7.846], [-1.578, 7.972, 7.865], [3.083, 10.624, 7.886], [0.027, 5.311, 7.88], [-0.009, 10.67, 7.947], [0.156, 0.276, 9.655], [1.499, 7.756, 9.682], [1.526, 2.503, 9.684], [-1.403, 2.573, 9.697], [-1.995, 7.855, 9.708], [2.993, 5.629, 9.712], [3.127, 10.6, 9.766], [0.208, 5.409, 9.773], [-0.155, 10.876, 10.253], [1.805, 4.299, 11.227], [-1.394, 4.433, 11.281], [4.722, 5.316, 11.367], [1.647, 9.511, 11.438], [-1.967, 9.282, 11.625], [-0.173, 7.207, 11.753], [-3.455, 6.855, 11.791], [3.089, 7.397, 11.829], [0.125, 2.225, 11.849], [-0.362, 9.458, 13.808], [3.46, 5.149, 13.818], [0.184, 4.852, 13.802], [1.063, 11.647, 13.906], [3.015, 9.8, 13.891], [-1.736, 6.891, 13.93], [2.009, 2.96, 13.96], [1.511, 7.353, 13.941], [-1.359, 2.418, 13.976], [-3.809, 8.633, 14.205], [1.263, 9.496, 16.18], [5.169, 5.681, 16.2], [-1.517, 4.674, 16.166], [-2.102, 8.943, 16.234], [1.806, 5.164, 16.16], [-3.488, 6.49, 16.244], [0.422, 2.822, 16.237], [-0.13, 7.093, 16.135], [-0.768, 11.302, 16.235], [3.191, 7.559, 16.147], [0.98, 11.605, 18.444], [-1.296, 2.507, 18.431], [-1.813, 6.822, 18.486], [2.141, 3.05, 18.478], [1.514, 7.322, 18.445], [-3.837, 8.649, 18.423], [0.137, 4.963, 18.449], [-0.438, 9.167, 18.472], [3.493, 5.457, 18.424], [2.938, 9.717, 18.462]]}, "structure_relaxed_in_r2scan": {"lattice_angstrom": [[6.153, 5.329, 0.0], [-4.615, 7.993, 0.0], [1.532, 3.542, 35.594]], "species": ["Sc", "Sc", "Rh", "Sc", "Rh", "Sc", "Rh", "Rh", "Sc", "Rh", "Si", "Rh", "Sc", "Sc", "Sc", "Sc", "Sc", "Rh", "Rh", "Rh", "Si", "Si", "Si", "Si", "Si", "Si", "Si", "Si", "Si", "C", "C", "C", "C", "C", "C", "C", "C", "C", "Si", "Si", "Si", "Si", "Si", "Si", "Si", "Si", "Si", "C", "C", "C", "C", "C", "C", "C", "C", "C", "Si", "Si", "Si", "Si", "Si", "Si", "Si", "Si", "Si", "C", "C", "C", "C", "C", "C", "C", "C", "C", "Si", "Si", "Si", "Si", "Si", "Si", "Si", "Si", "Si", "C", "C", "C", "C", "C", "C", "C", "C", "C", "Si", "Si", "Si", "Si", "Si", "Si", "Si", "Si", "Si", "C", "C", "C", "C", "C", "C", "C", "C", "C", "Si", "Si", "Si", "Si", "Si", "Si", "Si", "Si", "Si", "C", "C", "C", "C", "C", "C", "C", "C", "C", "Si", "Si", "Si", "Si", "Si", "Si", "Si", "Si", "Si", "C", "C", "C", "C", "C", "C", "C", "C", "C", "Si", "Si", "Si", "Si", "Si", "Si", "Si", "Si", "Si", "C", "C", "C", "C", "C", "C", "C", "C", "C", "Si", "Si", "Si", "Si", "Si", "Si", "Si", "Si", "Sc", "Rh", "Rh", "Rh", "Rh", "Rh", "Sc", "Sc", "Sc", "Sc", "Sc", "Sc", "Sc", "Rh", "Sc", "Rh", "Rh", "Rh", "Rh", "Sc", "Rh", "Rh", "Rh", "Rh", "Rh", "Sc", "Sc", "Sc", "Sc", "Sc", "Rh", "Rh", "Rh", "Rh", "Rh", "Sc", "Sc", "Sc", "Sc", "Sc"], "cartesian_positions_angstrom": [[4.929, 4.542, -15.015], [-2.142, 7.808, -14.999], [-0.97, 10.189, -14.928], [1.588, 3.993, -14.884], [-0.247, 5.932, -14.879], [1.191, 8.402, -14.844], [3.048, 6.422, -14.869], [0.256, 1.533, -14.874], [-1.679, 3.504, -14.764], [2.53, 10.832, -14.772], [-3.981, 7.402, -13.009], [-0.481, 8.183, -12.738], [1.842, 1.744, -12.685], [0.583, 10.601, -12.675], [-1.813, 5.876, -12.595], [1.407, 6.242, -12.585], [4.628, 6.434, -12.585], [2.9, 4.12, -12.546], [-0.21, 3.652, -12.543], [2.756, 8.644, -12.544], [-3.186, 7.135, -10.476], [-0.087, 7.197, -10.454], [4.481, 4.422, -10.449], [1.581, 4.377, -10.428], [3.029, 7.215, -10.42], [0.023, 1.892, -10.425], [-1.468, 4.336, -10.394], [1.674, 9.672, -10.374], [-1.396, 9.8, -10.36], [-1.606, 6.211, -9.883], [4.608, 6.249, -9.884], [1.493, 6.23, -9.868], [-3.046, 8.917, -9.861], [1.474, 11.534, -9.845], [0.076, 8.895, -9.672], [0.054, 3.574, -9.642], [3.068, 3.537, -9.624], [3.157, 8.884, -9.611], [-1.568, 6.217, -7.928], [1.52, 6.228, -7.924], [4.611, 6.234, -7.926], [1.511, 11.541, -7.91], [-3.068, 8.902, -7.914], [0.022, 8.89, -7.823], [0.016, 3.561, -7.808], [3.076, 3.553, -7.799], [3.096, 8.881, -7.788], [6.152, 5.337, -7.308], [3.07, 5.355, -7.27], [-1.545, 7.992, -7.278], [-0.015, 5.354, -7.263], [3.062, 10.678, -7.252], [1.546, 7.982, -7.224], [-1.52, 2.655, -7.218], [0.007, 10.664, -7.211], [1.542, 2.656, -7.209], [3.073, 10.672, -5.354], [-1.545, 7.992, -5.365], [0.007, 10.663, -5.335], [4.621, 7.986, -5.338], [-0.006, 5.344, -5.358], [1.538, 7.986, -5.34], [-0.002, 0.004, -5.376], [1.54, 2.658, -5.334], [3.074, 5.343, -5.361], [1.541, 11.556, -4.719], [-3.08, 8.876, -4.723], [3.077, 3.561, -4.72], [3.078, 8.887, -4.722], [-1.541, 6.222, -4.722], [-0.005, 8.88, -4.721], [4.617, 6.213, -4.721], [0.001, 3.561, -4.719], [1.536, 6.216, -4.716], [1.538, 11.546, -2.831], [-3.077, 8.882, -2.831], [3.077, 3.553, -2.831], [3.077, 8.882, -2.831], [-1.538, 6.217, -2.831], [0.0, 8.882, -2.831], [4.615, 6.217, -2.831], [0.0, 3.553, -2.831], [1.538, 6.217, -2.831], [4.615, 4.441, -2.204], [0.0, 1.776, -2.204], [1.538, 4.441, -2.204], [1.538, 9.77, -2.204], [-3.077, 7.105, -2.204], [-1.538, 9.77, -2.204], [3.077, 7.105, -2.204], [-1.538, 4.441, -2.204], [0.0, 7.105, -2.204], [4.615, 4.441, -0.317], [0.0, 1.776, -0.317], [1.538, 4.441, -0.317], [1.538, 9.77, -0.317], [-3.077, 7.105, -0.317], [-1.538, 9.77, -0.317], [3.077, 7.105, -0.317], [-1.538, 4.441, -0.317], [0.0, 7.105, -0.317], [3.077, 10.658, 0.307], [-1.538, 7.993, 0.307], [0.0, 10.658, 0.307], [4.615, 7.993, 0.307], [0.0, 5.329, 0.307], [1.538, 7.993, 0.307], [0.0, 0.0, 0.307], [1.538, 2.664, 0.307], [3.077, 5.329, 0.307], [3.077, 10.658, 2.2], [-1.538, 7.993, 2.2], [0.0, 10.658, 2.2], [4.615, 7.993, 2.2], [0.0, 5.329, 2.2], [1.538, 7.993, 2.2], [0.0, 0.0, 2.2], [1.538, 2.664, 2.2], [3.077, 5.329, 2.2], [4.615, 4.441, 2.831], [0.0, 1.776, 2.831], [1.538, 4.441, 2.831], [1.538, 9.77, 2.831], [-3.077, 7.105, 2.831], [-1.538, 9.77, 2.831], [3.077, 7.105, 2.831], [-1.538, 4.441, 2.831], [0.0, 7.105, 2.831], [4.62, 4.436, 4.723], [0.001, 1.778, 4.706], [1.548, 4.439, 4.713], [1.528, 9.77, 4.733], [-3.08, 7.096, 4.723], [-1.532, 9.778, 4.72], [3.077, 7.108, 4.708], [-1.538, 4.44, 4.718], [-0.005, 7.114, 4.724], [1.541, 11.543, 5.376], [-3.076, 8.882, 5.313], [3.08, 3.561, 5.361], [3.076, 8.879, 5.347], [-1.536, 6.211, 5.358], [-0.012, 8.884, 5.377], [4.616, 6.222, 5.326], [0.006, 3.554, 5.338], [1.538, 6.218, 5.32], [-3.081, 8.876, 7.176], [4.617, 6.22, 7.199], [1.544, 6.222, 7.188], [3.068, 8.874, 7.232], [0.023, 3.559, 7.218], [-1.529, 6.2, 7.25], [3.117, 3.556, 7.273], [1.505, 11.526, 7.297], [-0.026, 8.922, 7.301], [-0.005, 0.026, 7.822], [1.557, 2.651, 7.825], [1.523, 7.987, 7.831], [-1.523, 2.664, 7.831], [3.085, 5.367, 7.851], [-1.582, 7.978, 7.866], [3.087, 10.631, 7.883], [0.036, 5.322, 7.868], [-0.013, 10.67, 7.946], [0.171, 0.233, 9.68], [1.498, 7.751, 9.681], [1.491, 2.52, 9.685], [-1.399, 2.614, 9.683], [-1.975, 7.873, 9.714], [3.012, 5.614, 9.726], [3.121, 10.598, 9.76], [0.224, 5.413, 9.758], [-0.159, 10.844, 10.298], [1.784, 4.296, 11.208], [-1.352, 4.438, 11.227], [4.736, 5.261, 11.362], [1.693, 9.486, 11.408], [-2.048, 9.303, 11.608], [-0.177, 7.168, 11.763], [-3.415, 6.831, 11.806], [3.102, 7.389, 11.831], [0.072, 2.207, 11.856], [-0.384, 9.46, 13.746], [3.473, 5.146, 13.82], [0.172, 4.837, 13.828], [1.07, 11.618, 13.896], [3.022, 9.79, 13.89], [-1.751, 6.891, 13.951], [2.003, 2.961, 13.946], [1.509, 7.346, 13.934], [-1.356, 2.41, 14.004], [-3.818, 8.629, 14.195], [1.264, 9.478, 16.177], [5.175, 5.676, 16.207], [-1.516, 4.676, 16.175], [-2.11, 8.941, 16.226], [1.806, 5.166, 16.15], [-3.503, 6.484, 16.238], [0.428, 2.819, 16.242], [-0.136, 7.103, 16.11], [-0.767, 11.288, 16.225], [3.187, 7.552, 16.133], [0.974, 11.594, 18.432], [-1.296, 2.509, 18.418], [-1.824, 6.816, 18.482], [2.146, 3.052, 18.45], [1.52, 7.312, 18.44], [-3.842, 8.648, 18.428], [0.128, 4.972, 18.44], [-0.443, 9.155, 18.463], [3.495, 5.453, 18.41], [2.931, 9.713, 18.464]]}}, {"contact_face": "(111)", "contact_strains_percent": [1.7, 1.7], "area_angstrom2": 73.8, "formula": "C72Rh27Sc27Si79", "electron_barrier_eV": 1.84, "hole_barrier_eV": 1.07, "interface_energy_J_per_m2": 1.91, "rough_electron_barrier_at_the_opposite_face_eV": 0.9, "k_mesh": [4, 4, 1], "largest_force_eV_per_angstrom": 0.091, "relaxation_settled": true, "thickest_mixed_layer_angstrom": 1.0, "contact_atoms": 54, "contact_atoms_over_3.6_angstrom_from_the_semiconductors": 33, "structure_from_the_learned_potential": {"lattice_angstrom": [[9.23, 0.0, 0.0], [4.615, 7.993, 0.0], [-4.804, -2.049, 34.352]], "species": ["Sc", "Sc", "Sc", "Sc", "Rh", "Rh", "Rh", "Rh", "Sc", "Sc", "Sc", "Sc", "Rh", "Rh", "Rh", "Si", "Si", "Si", "Si", "Si", "Si", "Si", "Si", "Si", "C", "C", "C", "C", "C", "C", "C", "C", "C", "Si", "Si", "Si", "Si", "Si", "Si", "Si", "Si", "Si", "C", "C", "C", "C", "C", "C", "C", "C", "C", "Si", "Si", "Si", "Si", "Si", "Si", "Si", "Si", "Si", "C", "C", "C", "C", "C", "C", "C", "C", "C", "Si", "Si", "Si", "Si", "Si", "Si", "Si", "Si", "Si", "C", "C", "C", "C", "C", "C", "C", "C", "C", "Si", "Si", "Si", "Si", "Si", "Si", "Si", "Si", "Si", "C", "C", "C", "C", "C", "C", "C", "C", "C", "Si", "Si", "Si", "Si", "Si", "Si", "Si", "Si", "Si", "C", "C", "C", "C", "C", "C", "C", "C", "C", "Si", "Si", "Si", "Si", "Si", "Si", "Si", "Si", "Si", "C", "C", "C", "C", "C", "C", "C", "C", "C", "Si", "Si", "Si", "Si", "Si", "Si", "Si", "Si", "Si", "C", "C", "C", "C", "C", "C", "C", "C", "C", "Si", "Si", "Si", "Si", "Si", "Si", "Sc", "Sc", "Sc", "Si", "Rh", "Rh", "Rh", "Rh", "Sc", "Sc", "Sc", "Sc", "Rh", "Rh", "Rh", "Rh", "Sc", "Sc", "Sc", "Sc", "Rh", "Rh", "Rh", "Rh", "Sc", "Sc", "Sc", "Sc", "Rh", "Rh", "Rh", "Rh", "Sc", "Sc", "Sc", "Sc", "Rh", "Rh", "Rh", "Rh"], "cartesian_positions_angstrom": [[6.149, 0.007, -14.682], [6.147, 7.999, -14.629], [8.458, 3.997, -14.631], [3.836, 3.997, -14.627], [1.533, 2.669, -13.863], [6.147, 2.653, -13.534], [3.827, 6.673, -13.536], [8.462, 6.674, -13.547], [8.28, 1.237, -12.825], [4.015, 1.234, -12.825], [10.759, 5.547, -12.815], [6.149, 5.333, -12.692], [1.535, 0.451, -12.126], [8.832, 3.788, -12.138], [3.46, 3.784, -12.128], [6.153, 1.854, -10.612], [12.372, 7.07, -10.611], [9.166, 7.071, -10.606], [9.29, 1.813, -10.352], [3.016, 1.815, -10.351], [10.768, 4.371, -10.352], [6.154, 7.115, -10.259], [7.699, 4.439, -10.26], [4.609, 4.439, -10.258], [10.769, 6.221, -9.944], [7.689, 0.889, -9.945], [4.617, 0.89, -9.944], [6.154, 3.542, -9.734], [7.704, 6.227, -9.734], [4.604, 6.226, -9.735], [1.538, 0.91, -9.652], [9.247, 3.545, -9.651], [3.06, 3.546, -9.65], [7.69, 0.889, -7.959], [4.616, 0.89, -7.958], [10.769, 6.221, -7.958], [7.704, 6.225, -7.852], [6.154, 3.541, -7.852], [4.603, 6.226, -7.853], [1.538, 0.898, -7.797], [9.238, 3.55, -7.796], [3.07, 3.55, -7.796], [10.768, 7.996, -7.337], [7.689, 2.646, -7.254], [3.096, 0.009, -7.254], [12.29, 5.343, -7.254], [9.211, 0.01, -7.255], [9.247, 5.343, -7.255], [4.619, 2.646, -7.254], [6.153, 5.331, -7.249], [1.539, 2.666, -7.187], [-0.01, 0.003, -5.351], [1.539, 2.665, -5.313], [3.07, 5.338, -5.351], [3.089, 0.003, -5.35], [4.62, 2.655, -5.35], [6.154, 5.33, -5.349], [6.154, 0.001, -5.388], [7.689, 2.655, -5.35], [9.238, 5.338, -5.35], [7.684, 0.884, -4.728], [9.224, 3.557, -4.72], [10.769, 6.227, -4.728], [1.539, 0.881, -4.72], [3.084, 3.557, -4.72], [4.614, 6.218, -4.726], [4.624, 0.884, -4.728], [6.154, 3.552, -4.726], [7.694, 6.218, -4.726], [7.692, 0.888, -2.831], [9.23, 3.553, -2.831], [10.768, 6.217, -2.831], [1.538, 0.888, -2.831], [3.077, 3.553, -2.831], [4.615, 6.217, -2.831], [4.615, 0.888, -2.831], [6.153, 3.553, -2.831], [7.692, 6.217, -2.831], [6.153, 1.776, -2.204], [7.692, 4.441, -2.204], [9.23, 7.105, -2.204], [9.23, 1.776, -2.204], [10.768, 4.441, -2.204], [12.307, 7.105, -2.204], [3.077, 1.776, -2.204], [4.615, 4.441, -2.204], [6.153, 7.105, -2.204], [6.153, 1.776, -0.317], [7.692, 4.441, -0.317], [9.23, 7.105, -0.317], [9.23, 1.776, -0.317], [10.768, 4.441, -0.317], [12.307, 7.105, -0.317], [3.077, 1.776, -0.317], [4.615, 4.441, -0.317], [6.153, 7.105, -0.317], [0.0, 0.0, 0.307], [1.538, 2.664, 0.307], [3.077, 5.329, 0.307], [3.077, 0.0, 0.307], [4.615, 2.664, 0.307], [6.153, 5.329, 0.307], [6.153, 0.0, 0.307], [7.692, 2.664, 0.307], [9.23, 5.329, 0.307], [0.0, 0.0, 2.2], [1.538, 2.664, 2.2], [3.077, 5.329, 2.2], [3.077, 0.0, 2.2], [4.615, 2.664, 2.2], [6.153, 5.329, 2.2], [6.153, 0.0, 2.2], [7.692, 2.664, 2.2], [9.23, 5.329, 2.2], [6.153, 1.776, 2.831], [7.692, 4.441, 2.831], [9.23, 7.105, 2.831], [9.23, 1.776, 2.831], [10.768, 4.441, 2.831], [12.307, 7.105, 2.831], [3.077, 1.776, 2.831], [4.615, 4.441, 2.831], [6.153, 7.105, 2.831], [6.154, 1.764, 4.732], [7.69, 4.44, 4.714], [9.227, 7.115, 4.717], [9.241, 1.759, 4.731], [10.767, 4.44, 4.705], [12.319, 7.108, 4.721], [3.068, 1.763, 4.738], [4.609, 4.442, 4.719], [6.152, 7.116, 4.728], [7.694, 0.88, 5.375], [9.233, 3.543, 5.311], [10.773, 6.228, 5.32], [1.539, 0.881, 5.397], [3.068, 3.55, 5.329], [4.623, 6.215, 5.359], [4.617, 0.888, 5.384], [6.146, 3.547, 5.339], [7.689, 6.221, 5.324], [10.775, 6.233, 7.189], [9.274, 3.523, 7.184], [6.138, 3.542, 7.215], [7.699, 6.261, 7.205], [3.014, 3.534, 7.211], [4.63, 6.244, 7.265], [7.732, 0.858, 7.29], [4.576, 0.871, 7.309], [1.541, 0.876, 7.372], [9.246, 5.324, 7.716], [12.294, 5.333, 7.785], [7.692, 2.669, 7.801], [6.177, 5.31, 7.836], [4.58, 2.685, 7.862], [6.156, -0.004, 7.901], [10.756, 2.67, 7.916], [4.616, 7.97, 7.954], [7.698, 7.968, 7.945], [9.11, 5.175, 9.551], [7.907, 3.05, 9.599], [6.648, 5.215, 9.646], [3.034, 5.165, 9.646], [4.216, 2.996, 9.682], [10.773, 7.868, 9.813], [13.536, 7.616, 10.214], [7.954, 7.682, 10.263], [10.646, 2.856, 10.287], [6.026, 3.309, 11.134], [10.598, 5.857, 11.2], [8.131, 1.846, 11.534], [3.64, 1.853, 11.644], [5.918, 5.964, 11.668], [3.642, 4.606, 12.308], [8.311, 4.655, 12.324], [5.924, 0.539, 12.4], [1.358, 0.624, 12.593], [10.554, 3.297, 13.25], [12.868, 7.257, 13.302], [8.275, 7.245, 13.318], [5.953, 3.27, 13.438], [8.25, 1.951, 14.291], [10.59, 5.922, 14.189], [3.656, 1.957, 14.343], [5.958, 5.923, 14.335], [1.338, 0.62, 15.217], [3.642, 4.605, 15.137], [5.954, 0.602, 15.153], [8.275, 4.606, 15.134], [5.964, 3.279, 16.15], [8.286, 7.255, 16.068], [10.565, 3.298, 16.071], [12.865, 7.264, 16.054], [8.277, 1.951, 16.995], [10.575, 5.93, 16.965], [3.637, 1.951, 17.008], [5.958, 5.949, 17.014], [3.63, 4.611, 17.937], [1.342, 0.632, 17.946], [8.289, 4.608, 17.941], [5.963, 0.602, 17.914], [5.959, 3.341, 18.841], [8.22, 7.249, 18.82], [10.571, 3.285, 18.908], [12.927, 7.249, 18.818]]}, "structure_relaxed_in_r2scan": {"lattice_angstrom": [[9.23, 0.0, 0.0], [4.615, 7.993, 0.0], [-4.864, -2.075, 34.361]], "species": ["Sc", "Sc", "Sc", "Sc", "Rh", "Rh", "Rh", "Rh", "Sc", "Sc", "Sc", "Sc", "Rh", "Rh", "Rh", "Si", "Si", "Si", "Si", "Si", "Si", "Si", "Si", "Si", "C", "C", "C", "C", "C", "C", "C", "C", "C", "Si", "Si", "Si", "Si", "Si", "Si", "Si", "Si", "Si", "C", "C", "C", "C", "C", "C", "C", "C", "C", "Si", "Si", "Si", "Si", "Si", "Si", "Si", "Si", "Si", "C", "C", "C", "C", "C", "C", "C", "C", "C", "Si", "Si", "Si", "Si", "Si", "Si", "Si", "Si", "Si", "C", "C", "C", "C", "C", "C", "C", "C", "C", "Si", "Si", "Si", "Si", "Si", "Si", "Si", "Si", "Si", "C", "C", "C", "C", "C", "C", "C", "C", "C", "Si", "Si", "Si", "Si", "Si", "Si", "Si", "Si", "Si", "C", "C", "C", "C", "C", "C", "C", "C", "C", "Si", "Si", "Si", "Si", "Si", "Si", "Si", "Si", "Si", "C", "C", "C", "C", "C", "C", "C", "C", "C", "Si", "Si", "Si", "Si", "Si", "Si", "Si", "Si", "Si", "C", "C", "C", "C", "C", "C", "C", "C", "C", "Si", "Si", "Si", "Si", "Si", "Si", "Sc", "Sc", "Sc", "Si", "Rh", "Rh", "Rh", "Rh", "Sc", "Sc", "Sc", "Sc", "Rh", "Rh", "Rh", "Rh", "Sc", "Sc", "Sc", "Sc", "Rh", "Rh", "Rh", "Rh", "Sc", "Sc", "Sc", "Sc", "Rh", "Rh", "Rh", "Rh", "Sc", "Sc", "Sc", "Sc", "Rh", "Rh", "Rh", "Rh"], "cartesian_positions_angstrom": [[6.153, 0.013, -14.757], [6.163, 8.035, -14.652], [8.489, 3.994, -14.652], [3.844, 4.001, -14.666], [1.554, 2.683, -13.87], [6.163, 2.672, -13.611], [3.856, 6.672, -13.61], [8.477, 6.677, -13.593], [8.195, 1.184, -12.743], [4.113, 1.197, -12.76], [10.778, 5.643, -12.752], [6.172, 5.347, -12.688], [1.54, 0.417, -12.209], [8.817, 3.802, -12.215], [3.527, 3.82, -12.23], [6.15, 1.843, -10.566], [12.362, 7.071, -10.566], [9.166, 7.07, -10.579], [9.29, 1.812, -10.364], [3.01, 1.804, -10.364], [10.757, 4.37, -10.366], [6.15, 7.131, -10.293], [7.71, 4.426, -10.295], [4.596, 4.43, -10.296], [10.764, 6.217, -9.924], [7.689, 0.887, -9.921], [4.612, 0.886, -9.922], [6.151, 3.546, -9.738], [7.693, 6.219, -9.742], [4.608, 6.22, -9.739], [1.534, 0.913, -9.638], [9.248, 3.538, -9.64], [3.049, 3.538, -9.657], [7.691, 0.888, -7.95], [4.611, 0.888, -7.951], [10.765, 6.216, -7.952], [7.695, 6.22, -7.86], [6.152, 3.545, -7.858], [4.608, 6.22, -7.858], [1.536, 0.9, -7.793], [9.239, 3.545, -7.795], [3.062, 3.545, -7.804], [10.766, 7.993, -7.327], [7.686, 2.647, -7.25], [3.091, 0.004, -7.251], [12.292, 5.338, -7.255], [9.211, 0.004, -7.25], [9.24, 5.34, -7.252], [4.615, 2.648, -7.254], [6.151, 5.328, -7.245], [1.536, 2.664, -7.176], [-0.012, 0.001, -5.351], [1.537, 2.664, -5.311], [3.068, 5.336, -5.353], [3.086, 0.001, -5.351], [4.616, 2.654, -5.352], [6.152, 5.329, -5.35], [6.152, -0.0, -5.385], [7.686, 2.654, -5.351], [9.236, 5.337, -5.352], [7.683, 0.883, -4.727], [9.222, 3.556, -4.718], [10.768, 6.225, -4.728], [1.537, 0.881, -4.718], [3.082, 3.556, -4.718], [4.612, 6.217, -4.726], [4.621, 0.884, -4.727], [6.152, 3.55, -4.726], [7.692, 6.217, -4.725], [7.692, 0.888, -2.831], [9.23, 3.553, -2.831], [10.768, 6.217, -2.831], [1.538, 0.888, -2.831], [3.077, 3.553, -2.831], [4.615, 6.217, -2.831], [4.615, 0.888, -2.831], [6.153, 3.553, -2.831], [7.692, 6.217, -2.831], [6.153, 1.776, -2.204], [7.692, 4.441, -2.204], [9.23, 7.105, -2.204], [9.23, 1.776, -2.204], [10.768, 4.441, -2.204], [12.307, 7.105, -2.204], [3.077, 1.776, -2.204], [4.615, 4.441, -2.204], [6.153, 7.105, -2.204], [6.153, 1.776, -0.317], [7.692, 4.441, -0.317], [9.23, 7.105, -0.317], [9.23, 1.776, -0.317], [10.768, 4.441, -0.317], [12.307, 7.105, -0.317], [3.077, 1.776, -0.317], [4.615, 4.441, -0.317], [6.153, 7.105, -0.317], [0.0, 0.0, 0.307], [1.538, 2.664, 0.307], [3.077, 5.329, 0.307], [3.077, 0.0, 0.307], [4.615, 2.664, 0.307], [6.153, 5.329, 0.307], [6.153, 0.0, 0.307], [7.692, 2.664, 0.307], [9.23, 5.329, 0.307], [0.0, 0.0, 2.2], [1.538, 2.664, 2.2], [3.077, 5.329, 2.2], [3.077, 0.0, 2.2], [4.615, 2.664, 2.2], [6.153, 5.329, 2.2], [6.153, 0.0, 2.2], [7.692, 2.664, 2.2], [9.23, 5.329, 2.2], [6.153, 1.776, 2.831], [7.692, 4.441, 2.831], [9.23, 7.105, 2.831], [9.23, 1.776, 2.831], [10.768, 4.441, 2.831], [12.307, 7.105, 2.831], [3.077, 1.776, 2.831], [4.615, 4.441, 2.831], [6.153, 7.105, 2.831], [6.16, 1.77, 4.731], [7.698, 4.442, 4.715], [9.239, 7.117, 4.72], [9.249, 1.767, 4.729], [10.777, 4.447, 4.71], [12.328, 7.114, 4.724], [3.076, 1.77, 4.736], [4.619, 4.447, 4.72], [6.163, 7.122, 4.726], [7.702, 0.89, 5.369], [9.243, 3.55, 5.309], [10.787, 6.233, 5.336], [1.549, 0.89, 5.388], [3.081, 3.557, 5.331], [4.636, 6.219, 5.357], [4.626, 0.892, 5.376], [6.153, 3.55, 5.336], [7.7, 6.223, 5.319], [10.805, 6.242, 7.217], [9.296, 3.538, 7.179], [6.153, 3.547, 7.214], [7.723, 6.267, 7.195], [3.044, 3.543, 7.213], [4.658, 6.259, 7.26], [7.75, 0.878, 7.281], [4.589, 0.878, 7.297], [1.561, 0.891, 7.354], [9.267, 5.333, 7.724], [12.339, 5.344, 7.818], [7.714, 2.69, 7.799], [6.206, 5.316, 7.831], [4.599, 2.684, 7.861], [6.179, 0.016, 7.913], [10.779, 2.688, 7.912], [4.637, 7.991, 7.927], [7.712, 7.974, 7.925], [9.131, 5.174, 9.56], [7.935, 3.05, 9.604], [6.676, 5.236, 9.642], [3.102, 5.117, 9.673], [4.228, 2.902, 9.698], [10.727, 7.945, 9.81], [13.452, 7.621, 10.131], [7.942, 7.67, 10.211], [10.64, 2.873, 10.266], [6.021, 3.331, 11.095], [10.659, 5.907, 11.131], [8.036, 1.795, 11.52], [3.536, 1.768, 11.653], [5.736, 5.95, 11.601], [3.558, 4.533, 12.339], [8.267, 4.673, 12.297], [5.828, 0.532, 12.421], [1.269, 0.591, 12.562], [10.482, 3.267, 13.276], [12.792, 7.232, 13.317], [8.178, 7.226, 13.36], [5.857, 3.227, 13.399], [8.175, 1.952, 14.258], [10.51, 5.898, 14.194], [3.569, 1.933, 14.346], [5.893, 5.884, 14.285], [1.262, 0.594, 15.206], [3.584, 4.581, 15.142], [5.884, 0.596, 15.157], [8.214, 4.586, 15.113], [5.914, 3.264, 16.148], [8.22, 7.232, 16.07], [10.496, 3.279, 16.072], [12.808, 7.256, 16.043], [8.222, 1.935, 16.97], [10.523, 5.916, 16.943], [3.577, 1.934, 16.996], [5.901, 5.927, 16.976], [3.577, 4.6, 17.918], [1.289, 0.619, 17.926], [8.245, 4.595, 17.926], [5.915, 0.588, 17.93], [5.913, 3.323, 18.837], [8.17, 7.232, 18.82], [10.532, 3.273, 18.886], [12.878, 7.238, 18.812]]}}, {"contact_face": "(111)", "contact_strains_percent": [3.5, 3.5], "area_angstrom2": 57.4, "formula": "C56Rh21Sc20Si62", "electron_barrier_eV": 1.85, "hole_barrier_eV": 1.06, "interface_energy_J_per_m2": 1.77, "rough_electron_barrier_at_the_opposite_face_eV": 1.1, "k_mesh": [4, 4, 1], "largest_force_eV_per_angstrom": 0.048, "relaxation_settled": true, "thickest_mixed_layer_angstrom": 0.6, "contact_atoms": 41, "contact_atoms_over_3.6_angstrom_from_the_semiconductors": 23, "structure_from_the_learned_potential": {"lattice_angstrom": [[6.153, 5.329, 0.0], [-7.692, 2.664, 0.0], [-2.156, -0.896, 34.491]], "species": ["Sc", "Sc", "Sc", "Rh", "Rh", "Rh", "Sc", "Sc", "Sc", "Si", "Rh", "Rh", "Si", "Si", "Si", "Si", "Si", "Si", "Si", "C", "C", "C", "C", "C", "C", "C", "Si", "Si", "Si", "Si", "Si", "Si", "Si", "C", "C", "C", "C", "C", "C", "C", "Si", "Si", "Si", "Si", "Si", "Si", "Si", "C", "C", "C", "C", "C", "C", "C", "Si", "Si", "Si", "Si", "Si", "Si", "Si", "C", "C", "C", "C", "C", "C", "C", "Si", "Si", "Si", "Si", "Si", "Si", "Si", "C", "C", "C", "C", "C", "C", "C", "Si", "Si", "Si", "Si", "Si", "Si", "Si", "C", "C", "C", "C", "C", "C", "C", "Si", "Si", "Si", "Si", "Si", "Si", "Si", "C", "C", "C", "C", "C", "C", "C", "Si", "Si", "Si", "Si", "Si", "Si", "Si", "C", "C", "C", "C", "C", "C", "C", "Si", "Si", "Si", "Si", "Si", "Sc", "Sc", "Rh", "Rh", "Rh", "Rh", "Sc", "Sc", "Sc", "Rh", "Rh", "Rh", "Sc", "Sc", "Sc", "Rh", "Rh", "Rh", "Sc", "Sc", "Sc", "Rh", "Rh", "Rh", "Sc", "Sc", "Sc", "Rh", "Rh", "Rh"], "cartesian_positions_angstrom": [[-1.534, 4.443, -15.165], [3.084, 5.323, -14.891], [-6.145, 3.547, -14.859], [-4.002, 5.288, -13.912], [0.438, 6.14, -13.913], [-1.036, 1.878, -13.904], [-3.663, 2.619, -13.087], [1.114, 3.504, -13.088], [-2.038, 7.186, -13.073], [-1.525, 4.427, -12.693], [3.078, 5.328, -12.292], [-6.15, 3.554, -12.254], [0.049, 1.748, -10.42], [-4.666, 4.417, -10.42], [0.003, 7.166, -10.418], [-1.537, 4.442, -10.407], [-3.067, 1.675, -10.399], [4.521, 4.487, -10.396], [1.624, 4.503, -10.397], [-1.562, 6.244, -9.848], [-3.087, 3.524, -9.847], [0.034, 3.563, -9.845], [-6.153, 3.556, -9.665], [3.074, 3.515, -9.723], [1.505, 6.243, -9.723], [-1.502, 0.91, -9.724], [-1.545, 6.23, -7.906], [-3.082, 3.543, -7.907], [0.013, 3.556, -7.906], [3.074, 3.541, -7.85], [1.529, 6.228, -7.85], [-1.525, 0.895, -7.851], [-6.153, 3.555, -7.816], [-0.013, 5.33, -7.271], [-1.532, 2.678, -7.272], [-3.069, 5.32, -7.271], [-4.606, 2.67, -7.233], [-1.539, 7.986, -7.234], [3.077, 5.331, -7.253], [1.531, 2.672, -7.233], [-4.608, 2.667, -5.343], [-3.071, 5.325, -5.361], [-1.536, 2.672, -5.361], [-0.005, 5.329, -5.361], [-0.001, -0.005, -5.343], [1.535, 2.67, -5.342], [3.078, 5.33, -5.353], [-6.153, 3.553, -4.719], [3.082, 3.552, -4.724], [-3.072, 3.554, -4.721], [-1.539, 6.214, -4.721], [-1.538, 0.893, -4.724], [-0.002, 3.556, -4.721], [1.536, 6.215, -4.724], [-6.153, 3.553, -2.831], [3.077, 3.553, -2.831], [-3.077, 3.553, -2.831], [-1.538, 6.217, -2.831], [-1.538, 0.888, -2.831], [0.0, 3.553, -2.831], [1.538, 6.217, -2.831], [0.0, 1.776, -2.204], [1.538, 4.441, -2.204], [-4.615, 4.441, -2.204], [4.615, 4.441, -2.204], [-3.077, 1.776, -2.204], [-1.538, 4.441, -2.204], [0.0, 7.105, -2.204], [0.0, 1.776, -0.317], [1.538, 4.441, -0.317], [-4.615, 4.441, -0.317], [4.615, 4.441, -0.317], [-3.077, 1.776, -0.317], [-1.538, 4.441, -0.317], [0.0, 7.105, -0.317], [-4.615, 2.664, 0.307], [-3.077, 5.329, 0.307], [-1.538, 2.664, 0.307], [0.0, 5.329, 0.307], [0.0, 0.0, 0.307], [1.538, 2.664, 0.307], [3.077, 5.329, 0.307], [-4.615, 2.664, 2.2], [-3.077, 5.329, 2.2], [-1.538, 2.664, 2.2], [0.0, 5.329, 2.2], [0.0, 0.0, 2.2], [1.538, 2.664, 2.2], [3.077, 5.329, 2.2], [0.0, 1.776, 2.831], [1.538, 4.441, 2.831], [-4.615, 4.441, 2.831], [4.615, 4.441, 2.831], [-3.077, 1.776, 2.831], [-1.538, 4.441, 2.831], [0.0, 7.105, 2.831], [-0.007, 1.775, 4.729], [1.534, 4.434, 4.725], [-4.606, 4.436, 4.724], [4.61, 4.45, 4.719], [-3.075, 1.773, 4.726], [-1.541, 4.435, 4.719], [0.007, 7.106, 4.715], [-6.153, 3.554, 5.336], [3.079, 3.554, 5.353], [-3.07, 3.545, 5.348], [-1.541, 6.224, 5.316], [-1.545, 0.886, 5.375], [-0.006, 3.551, 5.357], [1.541, 6.205, 5.35], [-1.553, 6.232, 7.184], [-6.118, 3.534, 7.224], [3.086, 3.546, 7.246], [1.538, 6.228, 7.248], [-0.043, 3.536, 7.264], [-3.06, 3.496, 7.264], [-1.542, 0.923, 7.298], [-3.064, 5.304, 7.803], [1.538, 2.666, 7.825], [-0.028, 5.342, 7.82], [0.004, 0.015, 7.844], [-4.609, 2.654, 7.842], [3.074, 5.31, 7.917], [-1.534, 2.661, 7.945], [-2.798, 5.108, 9.646], [-0.392, 5.549, 9.656], [1.536, 2.625, 9.692], [-7.364, 2.667, 9.714], [3.068, 5.249, 9.847], [-4.704, 2.315, 10.044], [-1.289, 2.575, 10.306], [3.313, 3.265, 11.002], [0.879, 4.493, 11.232], [5.082, 5.32, 11.513], [-3.382, 3.562, 11.631], [1.357, 1.643, 12.263], [-1.601, 5.425, 12.283], [2.881, 6.188, 12.464], [-1.093, 2.638, 13.219], [0.403, 7.095, 13.25], [3.506, 3.598, 13.534], [5.553, 5.327, 14.235], [0.904, 4.374, 14.131], [-3.697, 3.571, 14.227], [-1.617, 5.316, 15.065], [1.431, 1.759, 15.059], [2.974, 6.203, 15.14], [-1.114, 2.657, 15.956], [0.421, 7.071, 15.953], [3.483, 3.55, 16.052], [5.555, 5.322, 16.922], [0.915, 4.424, 16.887], [-3.687, 3.529, 16.818], [-1.596, 5.341, 17.814], [1.396, 1.765, 17.812], [2.989, 6.178, 17.836], [-1.1, 2.65, 18.712], [0.399, 7.072, 18.715], [3.479, 3.565, 18.748]]}, "structure_relaxed_in_r2scan": {"lattice_angstrom": [[6.153, 5.329, 0.0], [-7.692, 2.664, 0.0], [-2.189, -0.933, 34.434]], "species": ["Sc", "Sc", "Sc", "Rh", "Rh", "Rh", "Sc", "Sc", "Sc", "Si", "Rh", "Rh", "Si", "Si", "Si", "Si", "Si", "Si", "Si", "C", "C", "C", "C", "C", "C", "C", "Si", "Si", "Si", "Si", "Si", "Si", "Si", "C", "C", "C", "C", "C", "C", "C", "Si", "Si", "Si", "Si", "Si", "Si", "Si", "C", "C", "C", "C", "C", "C", "C", "Si", "Si", "Si", "Si", "Si", "Si", "Si", "C", "C", "C", "C", "C", "C", "C", "Si", "Si", "Si", "Si", "Si", "Si", "Si", "C", "C", "C", "C", "C", "C", "C", "Si", "Si", "Si", "Si", "Si", "Si", "Si", "C", "C", "C", "C", "C", "C", "C", "Si", "Si", "Si", "Si", "Si", "Si", "Si", "C", "C", "C", "C", "C", "C", "C", "Si", "Si", "Si", "Si", "Si", "Si", "Si", "C", "C", "C", "C", "C", "C", "C", "Si", "Si", "Si", "Si", "Si", "Sc", "Sc", "Rh", "Rh", "Rh", "Rh", "Sc", "Sc", "Sc", "Rh", "Rh", "Rh", "Sc", "Sc", "Sc", "Rh", "Rh", "Rh", "Sc", "Sc", "Sc", "Rh", "Rh", "Rh", "Sc", "Sc", "Sc", "Rh", "Rh", "Rh"], "cartesian_positions_angstrom": [[-1.548, 4.456, -15.148], [3.074, 5.338, -14.863], [-6.147, 3.556, -14.797], [-3.989, 5.308, -13.897], [0.44, 6.126, -13.897], [-1.075, 1.89, -13.881], [-3.682, 2.602, -13.022], [1.129, 3.502, -13.03], [-2.061, 7.228, -13.019], [-1.535, 4.435, -12.687], [3.071, 5.33, -12.315], [-6.154, 3.553, -12.1], [0.012, 1.754, -10.411], [-4.637, 4.44, -10.409], [0.01, 7.125, -10.407], [-1.538, 4.439, -10.398], [-3.069, 1.666, -10.403], [4.518, 4.49, -10.404], [1.629, 4.498, -10.406], [-1.562, 6.236, -9.839], [-3.083, 3.52, -9.839], [0.031, 3.56, -9.839], [-6.152, 3.552, -9.714], [3.077, 3.519, -9.706], [1.51, 6.232, -9.708], [-1.51, 0.902, -9.704], [-1.546, 6.226, -7.902], [-3.081, 3.539, -7.902], [0.014, 3.552, -7.903], [3.078, 3.538, -7.847], [1.527, 6.222, -7.847], [-1.527, 0.894, -7.846], [-6.152, 3.552, -7.844], [-0.013, 5.326, -7.263], [-1.532, 2.676, -7.262], [-3.068, 5.316, -7.262], [-4.61, 2.67, -7.239], [-1.534, 7.986, -7.239], [3.077, 5.328, -7.242], [1.532, 2.664, -7.239], [-4.611, 2.668, -5.346], [-3.071, 5.323, -5.358], [-1.536, 2.67, -5.358], [-0.006, 5.326, -5.358], [0.002, -0.006, -5.346], [1.534, 2.665, -5.346], [3.077, 5.328, -5.35], [-6.153, 3.552, -4.719], [3.079, 3.549, -4.725], [-3.073, 3.552, -4.721], [-1.539, 6.214, -4.721], [-1.537, 0.891, -4.725], [-0.001, 3.554, -4.721], [1.535, 6.216, -4.725], [-6.153, 3.553, -2.831], [3.077, 3.553, -2.831], [-3.077, 3.553, -2.831], [-1.538, 6.217, -2.831], [-1.538, 0.888, -2.831], [0.0, 3.553, -2.831], [1.538, 6.217, -2.831], [0.0, 1.776, -2.204], [1.538, 4.441, -2.204], [-4.615, 4.441, -2.204], [4.615, 4.441, -2.204], [-3.077, 1.776, -2.204], [-1.538, 4.441, -2.204], [0.0, 7.105, -2.204], [0.0, 1.776, -0.317], [1.538, 4.441, -0.317], [-4.615, 4.441, -0.317], [4.615, 4.441, -0.317], [-3.077, 1.776, -0.317], [-1.538, 4.441, -0.317], [0.0, 7.105, -0.317], [-4.615, 2.664, 0.307], [-3.077, 5.329, 0.307], [-1.538, 2.664, 0.307], [0.0, 5.329, 0.307], [0.0, 0.0, 0.307], [1.538, 2.664, 0.307], [3.077, 5.329, 0.307], [-4.615, 2.664, 2.2], [-3.077, 5.329, 2.2], [-1.538, 2.664, 2.2], [0.0, 5.329, 2.2], [0.0, 0.0, 2.2], [1.538, 2.664, 2.2], [3.077, 5.329, 2.2], [0.0, 1.776, 2.831], [1.538, 4.441, 2.831], [-4.615, 4.441, 2.831], [4.615, 4.441, 2.831], [-3.077, 1.776, 2.831], [-1.538, 4.441, 2.831], [0.0, 7.105, 2.831], [-0.003, 1.776, 4.73], [1.54, 4.436, 4.727], [-4.602, 4.439, 4.725], [4.614, 4.452, 4.72], [-3.07, 1.776, 4.726], [-1.536, 4.436, 4.718], [0.013, 7.109, 4.715], [-6.148, 3.557, 5.334], [3.085, 3.556, 5.353], [-3.065, 3.549, 5.345], [-1.534, 6.227, 5.309], [-1.541, 0.888, 5.376], [0.001, 3.554, 5.355], [1.549, 6.206, 5.35], [-1.537, 6.232, 7.171], [-6.111, 3.538, 7.221], [3.093, 3.549, 7.247], [1.55, 6.23, 7.247], [-0.031, 3.537, 7.26], [-3.053, 3.503, 7.255], [-1.533, 0.921, 7.301], [-3.047, 5.311, 7.798], [1.549, 2.666, 7.832], [-0.018, 5.346, 7.818], [0.016, 0.007, 7.839], [-4.6, 2.66, 7.836], [3.085, 5.312, 7.933], [-1.526, 2.665, 7.937], [-2.799, 5.138, 9.631], [-0.398, 5.52, 9.649], [1.535, 2.615, 9.69], [-7.364, 2.687, 9.705], [3.088, 5.203, 9.852], [-4.696, 2.236, 10.01], [-1.285, 2.584, 10.292], [3.31, 3.212, 11.006], [0.925, 4.534, 11.231], [5.05, 5.296, 11.488], [-3.374, 3.523, 11.613], [1.332, 1.639, 12.234], [-1.635, 5.456, 12.24], [2.866, 6.204, 12.477], [-1.128, 2.62, 13.227], [0.366, 7.103, 13.282], [3.457, 3.614, 13.531], [5.523, 5.328, 14.226], [0.841, 4.373, 14.11], [-3.735, 3.593, 14.198], [-1.668, 5.324, 15.059], [1.398, 1.758, 15.05], [2.93, 6.219, 15.146], [-1.157, 2.65, 15.944], [0.393, 7.059, 15.955], [3.432, 3.56, 16.043], [5.516, 5.31, 16.918], [0.876, 4.413, 16.862], [-3.718, 3.532, 16.791], [-1.645, 5.326, 17.794], [1.352, 1.742, 17.788], [2.96, 6.166, 17.83], [-1.13, 2.622, 18.69], [0.353, 7.033, 18.7], [3.438, 3.554, 18.729]]}}], "notes_on_the_results": {"notes": ["the search could add or remove atoms at the chemical potentials given, as if from a reservoir, and the interface energy includes what that gained; had the two crystals been their only source, with pure elements left over, the same cells would give 2.17 J/m², or less if those elements reacted in turn"]}, "run_times": ["structure search with the learned potential PET-MAD, 4 runs (159 to 212 atoms): 531 to 871 s each on 16 vCPUs (AMD EPYC, Intel Xeon).", "r²SCAN relaxation in our DFT code, 4 runs (159 to 212 atoms): 128 to 315 s each on 16 vCPUs (Intel Xeon).", "r²SCAN single point in our DFT code (174 atoms): 1,284 s on 16 vCPUs (Intel Xeon).", "r²SCAN single point in our DFT code, 3 runs (159 to 212 atoms): 234 to 466 s each on 16 vCPUs (Intel Xeon)."]}